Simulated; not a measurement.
{"formula": "Ba3Er4O9", "space_group": "R32", "property": "phonon spectrum", "method": {"name": "harmonic phonons by finite displacements in r²SCAN", "program": "Our DFT code for the forces and phonopy 4.13 for the interpolation, with our own scripts for the force constants and sums", "known_error": "In our tests of r²SCAN on insulators without moments, the highest optical frequency at Γ, without any longitudinal shift, was typically 1.3% from the measured one (91 crystals) and the entropy at 298 K 1.2% (62), with nine in ten within about 6 and 4%, but one soft polar mode was 30% too low."}, "notes": ["The force constants are from frozen waves at 4 distinct wavevectors, on a superlattice that is at least 12 Å across.", "The LO–TO splitting is from Born charges and ε∞ found by perturbation theory in our DFT code with r²SCAN.", "The optical frequencies at Γ are without the shift of the longitudinal modes.", "The sums over the modes are given whether or not the crystal survives to each temperature, and leave out anharmonicity and thermal expansion.", "The sums also lack the part of the 4f electrons that are held in the core.", "An instability between the calculated wavevectors could be missed, as could a weak one to a uniform strain.", "The Debye temperature is that of a Debye spectrum with the same mean frequency, and can lie far from the usual one, which rests on the sound waves.", "The dispersion's lines are in the reciprocal axes of the conventional cell, and run from Γ up to the wave that doubles the primitive cell. A point with * is interpolated, which is least sure for the lowest branches, and can make a real mode imaginary. At ζ = 0 the longitudinal modes have their shift for that direction.", "Wavevectors q are in the reciprocal axes of the conventional cell.", "Our tests of these vibrations against measurement had no crystal with a partly filled 4f shell in the core.", "The remaining notes are on the crystal's structure and ground state.", "A measured crystal that otherwise matches it is reported with a distortion to a lower symmetry, which the calculated one lacks.", "Er is calculated as trivalent, with its 4f electrons held in the core, so their moment and levels are left out. Its PAW file is pslibrary's, regenerated with an added f projector that was set by agreement with VASP.", "The gap in r²SCAN is usually too narrow, but the 4f levels that are left out, above all Pr's and Tb's, can really lie inside a wide gap, and make the real one narrower still."], "caution": "Some of these results are doubtful; see the notes after them.", "values": {"has_imaginary_modes": null, "highest_frequency_cm-1": 687, "optical_frequencies_at_gamma_cm-1": [21, 75, 75, 79, 79, 99, 105, 105, 107, 121, 130, 132, 132, 137, 137, 163, 163, 175, 190, 190, 191, 192, 206, 206, 225, 225, 225, 249, 276, 276, 325, 325, 341, 341, 401, 402, 454, 454, 503, 503, 513, 513, 563, 626, 686], "highest_longitudinal_frequency_at_gamma_cm-1": 687, "frequencies_at_zone_boundary_cm-1": {"q = (0, 1/2, 1)": [4, 25, 48, 59, 72, 76, 77, 85, 89, 104, 105, 109, 128, 131, 140, 143, 144, 152, 162, 168, 176, 178, 188, 203, 214, 227, 241, 247, 257, 263, 271, 275, 283, 330, 332, 344, 369, 396, 404, 451, 491, 502, 508, 513, 574, 593, 630, 662], "q = (1/2, 0, 1/2)": [16, 34, 44, 66, 72, 77, 81, 84, 86, 99, 112, 118, 121, 125, 128, 142, 147, 148, 158, 167, 176, 190, 192, 202, 206, 231, 234, 235, 256, 256, 278, 282, 310, 328, 333, 344, 377, 386, 402, 463, 479, 491, 499, 524, 582, 592, 644, 653], "q = (0, 0, 3/2)": [39, 39, 41, 53, 53, 93, 95, 95, 102, 104, 104, 104, 111, 116, 116, 128, 157, 160, 160, 167, 167, 172, 188, 188, 205, 205, 211, 219, 219, 228, 288, 288, 305, 305, 349, 349, 395, 398, 449, 465, 465, 483, 483, 524, 524, 607, 658, 673]}, "dispersion_cm-1": {"(ζ, 0, 0)": {"ζ = 0": [0, 0, 0, 21, 75, 79, 79, 84, 99, 105, 107, 112, 121, 130, 132, 135, 137, 141, 163, 167, 175, 190, 191, 192, 192, 206, 207, 225, 225, 243, 249, 276, 324, 325, 341, 341, 355, 401, 402, 454, 502, 503, 511, 513, 563, 585, 626, 686], "ζ = 3/4*": [23, 43, 54, 62, 70, 82, 86, 89, 95, 96, 99, 109, 114, 122, 123, 136, 148, 159, 165, 167, 173, 184, 186, 197, 204, 215, 220, 232, 242, 266, 273, 278, 303, 311, 340, 353, 372, 399, 405, 464, 481, 485, 512, 524, 545, 600, 644, 668], "ζ = 3/2": [4, 25, 48, 59, 72, 76, 77, 85, 89, 104, 105, 109, 128, 131, 140, 143, 144, 152, 162, 168, 176, 178, 188, 203, 214, 227, 241, 247, 257, 263, 271, 275, 283, 330, 332, 344, 369, 396, 404, 451, 491, 502, 508, 513, 574, 593, 630, 662]}, "(ζ, ζ, 0)": {"ζ = 0": [0, 0, 0, 21, 75, 79, 79, 84, 99, 105, 107, 112, 121, 130, 132, 135, 137, 141, 163, 167, 175, 190, 191, 192, 192, 206, 207, 225, 225, 243, 249, 276, 324, 325, 341, 341, 355, 401, 402, 454, 502, 503, 511, 513, 563, 585, 626, 686], "ζ = 1/3*": [17, 55, 58, 65, 65, 73, 73, 84, 88, 102, 111, 115, 124, 125, 134, 145, 146, 153, 163, 166, 176, 184, 194, 201, 213, 231, 240, 248, 255, 267, 268, 279, 296, 321, 339, 354, 360, 391, 401, 458, 488, 494, 503, 511, 588, 590, 646, 646], "ζ = 1/2": [4, 25, 48, 59, 72, 76, 77, 85, 89, 104, 105, 109, 128, 131, 140, 143, 144, 152, 162, 168, 176, 178, 188, 203, 214, 227, 241, 247, 257, 263, 271, 275, 283, 330, 332, 344, 369, 396, 404, 451, 491, 502, 508, 513, 574, 593, 630, 662]}, "(0, 0, ζ)": {"ζ = 0": [0, 0, 0, 44, 75, 75, 79, 79, 100, 105, 105, 107, 126, 130, 132, 132, 137, 137, 163, 163, 175, 190, 190, 192, 192, 206, 206, 225, 225, 225, 276, 276, 325, 325, 341, 341, 395, 402, 448, 454, 454, 503, 503, 513, 513, 622, 626, 687], "ζ = 3/4*": [24, 24, 41, 57, 64, 64, 88, 90, 98, 104, 105, 107, 120, 123, 124, 131, 149, 151, 163, 168, 171, 174, 188, 193, 194, 207, 210, 222, 224, 226, 280, 282, 312, 318, 345, 347, 396, 399, 449, 457, 459, 492, 493, 520, 520, 611, 643, 682], "ζ = 3/2": [39, 39, 41, 53, 53, 93, 95, 95, 102, 104, 104, 104, 111, 116, 116, 128, 157, 160, 160, 167, 167, 172, 188, 188, 205, 205, 211, 219, 219, 228, 288, 288, 305, 305, 349, 349, 395, 398, 449, 465, 465, 483, 483, 524, 524, 607, 658, 673]}}, "density_of_states": {"bin_width_cm-1": 40, "percent_of_modes": [3, 10, 13, 11, 11, 9, 8, 3, 6, 4, 2, 2, 7, 1, 3, 2, 3, 0]}, "mean_frequency_cm-1": 253, "mean_frequency_by_element_cm-1": {"Ba": 92, "Er": 150, "O": 353}, "debye_temperature_of_the_mean_frequency_K": 485, "widest_gap_cm-1": 0, "zero_point_energy_meV_per_atom": 47.0, "vibrational_free_energy_meV_per_atom": {"50 K": 46, "100 K": 43, "200 K": 27, "298 K": 1, "600 K": -116, "1000 K": -329}, "vibrational_entropy_J_per_K_mol_atoms": {"50 K": 3.8, "100 K": 10.0, "200 K": 20.7, "298 K": 28.7, "600 K": 44.7, "1000 K": 57.1}, "isochoric_heat_capacity_J_per_K_mol_atoms": {"50 K": 6.0, "100 K": 12.1, "200 K": 18.6, "298 K": 21.4, "600 K": 23.9, "1000 K": 24.6}, "isochoric_specific_heat_at_298_K_J_per_g_K": 0.279, "mean_on_site_force_constant_N_per_m": {"Ba": 91, "Er": 278, "O": 141}, "rms_displacement_along_one_axis_at_298_K_Å": null, "rms_displacement_along_one_axis_at_0_K_Å": null, "rms_displacement_by_axis_at_298_K_Å": null}, "structure": {"cell": {"a": 6.041, "c": 25.128}, "sites": [["Ba", "3a", 0, 0, 0], ["Ba", "6c", 0, 0, 0.4177], ["Er", "6c", 0, 0, 0.1569], ["Er", "6c", 0, 0, 0.2819], ["O", "9d", 0.5569, 0, 0], ["O", "18f", 0.0132, 0.4536, 0.4438]], "relaxed_in": "r²SCAN", "starting_structure": "a measured one from the Crystallography Open Database"}, "ground_state": {"method": "r²SCAN", "program": "our DFT code", "energy_above_hull_meV_per_atom": 11, "magnetic_order_without_4f_moments": "none"}, "notes_on_the_results": {"notes": ["The mode of 4 cm⁻¹ at q = (0, 1/2, 1) is within the calculation's noise of zero, and so might be imaginary.", "The zone's boundary is listed only where a wave doubles the cell. The softest mode there has 93% of its kinetic energy on Ba, and moves the atoms mostly along c. Ba moves furthest.", "The spectrum has no gap wider than 6 cm⁻¹.", "A mode at Γ or on the zone's boundary is too soft, beside the calculation's noise, to be sure of its frequency or that it's real, so the displacements are unsettled and may be far off, and the sums at 50 to 200 K are less sure than the rest.", "The remaining notes are on the crystal's structure and ground state.", "The crystal's relaxation began in space group R3 with 16 atoms in the primitive cell, and ended within 0.03 Å of the higher symmetry of space group R32."]}, "run_times": {"this_property": ["Our DFT code, r²SCAN single point, 19 runs (16 atoms, 4×4×4 k-mesh): 18 to 42 s each on 4 vCPUs (AMD EPYC), summing to 11 min.", "Our DFT code, r²SCAN single point, 59 runs (32 atoms, 32 k-points): 14 to 35 s each on 16 vCPUs (AMD EPYC), summing to 25 min.", "Our DFT code, r²SCAN DFPT permittivity and Born charges with their ground state (16 atoms, 49 k-points, 64-point k-mesh for the field's response in a reduced basis): 2.7 min on 16 vCPUs (AMD EPYC).", "phonopy, phonon spectrum and thermal properties from given force constants (16 atoms): 6 s on 4 vCPUs (AMD EPYC).", "phonopy, phonon density of states from given force constants (16 atoms): 4 s on 4 vCPUs (AMD EPYC).", "phonopy, phonon dispersion from given force constants (16 atoms): 2 s on 4 vCPUs (AMD EPYC).", "Together these used 8.1 vCPU-hours."]}}